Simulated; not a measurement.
{"formula": "Cs2Te2", "space_group": "Pbam", "property": "point defect", "of": {"defect": "Se on Te's site"}, "method": {"name": "HSE06 supercell at one k-point, with the atoms held where r²SCAN+rVV10 left them after a search in PBEsol, and corrected for its size", "program": "VASP 6.6.1, with our DFT code for the band gap and the permittivities, and pydefect 0.10.1 for the correction", "known_error": "This sort of defect wasn't checked systematically, but donors' levels deeper than 0.1 eV were 0.3 eV from measured ones on average, and anion vacancies' 0.5 eV."}, "notes": ["Charges from +2 to −2 were calculated, in a supercell of 48 atoms whose images lie 12.1 Å apart. There, at one mean-value k-point, away from Γ, VASP relaxed 15 defect structures with PBEsol, and then, with r²SCAN+rVV10, the best at each charge that the defect held. A relaxation stops, often at its first step in the second functional, once it is predicted to gain under 4 meV more in the first or 8 meV in the second, and that gain is counted. One that runs out of steps may have up to 50 meV left. The size correction (after Kumagai and Oba) uses a static permittivity of 6.8 to 9.4 by axis.", "An electron that might trap itself beside it wasn't sought. Only the nearest neighbours are listed, so longer bonds may be left out.", "The remaining notes are on the crystal's structure and ground state.", "The gap in r²SCAN+rVV10 is typically 20 to 30% too narrow, by our tests."], "caution": "Some of these results are doubtful; see the notes after them.", "values": {"host_band_gap_eV": 1.83, "stable_charges": [0, -1, -2], "transition_levels": [{"charges": "0/-1", "above_valence_band_eV": 1.7, "below_conduction_band_eV": 0.13}, {"charges": "-1/-2", "above_valence_band_eV": 1.72, "below_conduction_band_eV": 0.11}]}, "structure": {"cell": {"a": 6.075, "b": 11.538, "c": 4.993}, "sites": [["Cs", "4g", 0.1645, 0.1379, 0], ["Te", "4h", 0.1374, 0.4024, 0.5]], "relaxed_in": "r²SCAN+rVV10", "starting_structure": "a calculated one from the Materials Project"}, "ground_state": {"method": "r²SCAN+rVV10", "program": "our DFT code", "energy_above_hull_meV_per_atom": 0, "magnetic_order": "none"}, "notes_on_the_results": {"notes": ["VASP then ran HSE06 on three of the defect's structures and on the perfect cell, with the atoms held. Those are the states that were stable in r²SCAN or might become so, and the hybrid hasn't tested any other charge. The valence-band top is the perfect cell's highest level, moved by r²SCAN's step from its k-point to the true top, and the gap of 1.8 eV is HSE06's by our DFT code. These values leave out spin–orbit coupling, which narrows the ground state's gap by 0.06 eV.", "As the Fermi level rises through the gap, the defect's charge goes from 0 to −1, then −2. (0/−1) lies 1.70 eV above the valence-band top and 0.13 eV below the conduction-band bottom. (−1/−2) lies 1.72 eV above the valence-band top and 0.11 eV below the conduction-band bottom. No positive state was found to be stable in the gap.", "Counting from the valence-band top, the study from r²SCAN+rVV10's energies, in the same gap, has (0/−1) at 1.54 eV; (−1/−2) at 1.74 eV.", "At a charge of 0, it has 1 Te at 2.60 Å, where Te had 1 Te at 2.80 Å. At a charge of −1, with one unpaired electron and 93% of the atoms' spin on one Se and one Te, it has 1 Te at 3.29 Å and 8 Cs at 3.66 to 3.82 Å, where Te had 1 Te at 2.80 Å and 4 Cs at 3.83 to 3.88 Å, and lies 0.3 Å off the site. At a charge of −2, it has 8 Cs at 3.49 to 3.67 Å and 2 Te at 4.10 to 4.23 Å, where Te had 1 Te at 2.80 Å, and lies 0.7 Å off the site.", "That near the conduction-band bottom, and at so high a charge, (−1/−2) may not lie in the gap at all, given the error of the correction for the cell's size.", "The charge −1 is stable by only 0.01 eV, which is within this method's error, so it may not be stable at all. In the study in r²SCAN, the last electron at a charge of −1 and −2 is bound hardly more deeply, if at all, than one that traps itself in the perfect crystal, which gains 0.54 eV with its self-interaction avoided. So it may belong or pass to the host, and those charges may not be stable.", "The remaining notes are on the crystal's structure and ground state.", "Only estimates put some other structures of this formula higher, so one may still be lower. They rest on stored DFT results in our DFT code's r²SCAN and VASP's r²SCAN, shifted by a fit to the scale of our DFT code's r²SCAN+rVV10. Only the shift depends on structures that a learned potential relaxed."]}, "run_times": {"this_property": ["Our DFT code, r²SCAN single point, 2 runs (8 atoms): 5 s (24 k-points) and 7 s (120 k-points) on 4 vCPUs (AMD EPYC 9R45).", "Our DFT code, r²SCAN single point with band energies, 4 runs (8 atoms): from 5 s (24 k-points, bands at 17 k-points) to 22 s (24 k-points, bands at 71 k-points) on 4 vCPUs, summing to 65 s.", "Our DFT code, HSE06 single point with band energies (8 atoms, 64 k-points, bands at 3 k-points): 1.8 min on 32 vCPUs (AMD EPYC).", "Our DFT code, r²SCAN DFPT Γ-point phonons, permittivity and Born charges with their ground state (8 atoms, 64 k-points, further k-points of its own for the field's response): 3.8 min on 4 vCPUs (Intel Xeon 6975P-C).", "pydefect, finite-size charge corrections, 29 runs: 1 to 4 s each on 4 vCPUs, summing to 77 s.", "Its runs, timed or not, include those on the perfect crystal, and the semilocal search for the defect's structures."]}}